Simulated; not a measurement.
{"formula": "C6H6N4O3Pb", "space_group": "P-1", "property": "point defect", "of": {"defect": "N vacancy", "site": ["N", "2i", 0.3157, 0.6284, 0.9093]}, "method": {"name": "HSE06 supercell at one k-point, with the atoms held where r²SCAN+rVV10 left them after a search in PBEsol, and corrected for its size", "program": "VASP 6.6.1, with our DFT code for the band gap and the permittivities, and pydefect 0.10.1 for the correction", "known_error": "Seven anion vacancies' levels were 0.5 eV from measured ones on average."}, "notes": ["Charges from +3 to −1 were calculated, in a supercell of 120 atoms whose images lie 10.6 Å apart. There, at one mean-value k-point, away from Γ, VASP relaxed 16 defect structures with PBEsol, and then, with r²SCAN+rVV10, the best at each charge that the defect held. A relaxation stops, often at its first step in the second functional, once it is predicted to gain under 4 meV more in the first or 8 meV in the second, and that gain is counted. One that runs out of steps may have up to 50 meV left. The size correction (after Kumagai and Oba) uses a static permittivity of 6.1 to 11.1 by axis. Of three sites it is on the one that is lowest at a charge of +1, by 0.01 and 4.62 eV in PBEsol. Its other charges were started only there, and on another site its levels may differ. Of the four sites that N has, only three were calculated.", "In such a compound of Pb, HSE06's gap may be too wide as well as too narrow, and the levels' depths err with it.", "The remaining notes are on the crystal's structure and ground state.", "r²SCAN makes azides too stable beside N₂. So an azide can seem stable though the real one would release energy by giving off N₂.", "The gap in r²SCAN+rVV10 is typically 20 to 30% too narrow, by our tests."], "caution": "Some of these results are doubtful; see the notes after them.", "values": {"host_band_gap_eV": 3.6, "stable_charges": [1, 0], "further_charges_may_be_stable": true, "transition_levels": [{"charges": "+1/0", "above_valence_band_eV": null, "below_conduction_band_eV": null}]}, "structure": {"cell": {"a": 6.864, "b": 7.92, "c": 8.559, "alpha": 87.19, "beta": 70.17, "gamma": 69.75}, "sites": [["Pb", "2i", 0.0627, 0.4114, 0.2236], ["C", "2i", 0.1636, 0.9075, 0.6363], ["C", "2i", 0.1626, 0.2216, 0.6051], ["C", "2i", 0.2291, 0.0339, 0.5339], ["C", "2i", 0.3257, 0.6893, 0.4183], ["C", "2i", 0.3478, 0.9822, 0.3655], ["C", "2i", 0.3972, 0.807, 0.3069], ["O", "2i", 0.0701, 0.2532, 0.7622], ["O", "2i", 0.1926, 0.343, 0.51], ["O", "2i", 0.2069, 0.1053, 0.017], ["N", "2i", 0.2088, 0.7389, 0.58], ["N", "2i", 0.21, 0.5351, 0.9174], ["N", "2i", 0.3157, 0.6284, 0.9093], ["N", "2i", 0.4226, 0.7165, 0.9025], ["H", "2i", 0.0662, 0.9442, 0.7672], ["H", "2i", 0.1612, 0.1453, 0.9207], ["H", "2i", 0.2842, 0.9754, -0.0049], ["H", "2i", 0.3615, 0.5504, 0.379], ["H", "2i", 0.4036, 0.0774, 0.283], ["H", "2i", 0.4917, 0.7609, 0.1775]], "relaxed_in": "r²SCAN+rVV10", "starting_structure": "a measured one from the Crystallography Open Database"}, "ground_state": {"method": "r²SCAN+rVV10", "program": "our DFT code", "energy_above_hull_meV_per_atom": 235, "magnetic_order": "none"}, "notes_on_the_results": {"notes": ["VASP then ran HSE06 on two of the defect's structures and on the perfect cell, with the atoms held. Those are the states that were stable in r²SCAN or might become so, and the hybrid hasn't tested any other charge. The valence-band top is the perfect cell's highest level, moved by r²SCAN's step from its k-point to the true top, and the gap of 3.6 eV is HSE06's by our DFT code. These values leave out spin–orbit coupling, which hardly changes the ground state's gap.", "As the Fermi level rises through the gap, the defect's charge goes from +1 to 0. (+1/0) isn't settled: at a charge of 0, the study in r²SCAN, with self-interaction taken out, traps its electron, and the hybrid binds it less than that study does, and by under 0.6 eV if at all, on a structure from that study. It isn't known whether the defect can turn negative.", "Counting from the valence-band top, the study from r²SCAN+rVV10's energies, in the same gap, has (+1/0) at 2.51 eV. That study's energy at a charge of 0 isn't plain r²SCAN's, whose self-interaction tends to spread a carrier. The trapped electron's energy is taken from its orbital, as calculated in the same structure without that carrier.", "At a charge of +1, its 2 nearest N (at first 1.17 Å away) move by 0.3 to 0.9 Å inwards, and two N have formed a bond of 1.11 Å.", "With self-interaction taken out, the study in r²SCAN traps an electron 1.08 eV from the conduction-band bottom, at a charge of 0. Methods can differ by half an eV or more on such a carrier, even on one structure.", "These further numbers aren't settled. A state at a charge of 0 isn't counted, since a carrier is bound less than in r²SCAN with its self-interaction taken out. If it is counted, then by HSE06's own states, at +1 and 0, (+1/0) lies 0.11 eV below the conduction-band bottom.", "No starting structure put a second electron into the first one's distortion, so a state with two may lie lower than any here, which would deepen its level or add one."]}, "run_times": {"this_property": ["Our DFT code, r²SCAN single point, 2 runs (40 atoms): 8 s (36 k-points) and 19 s (120 k-points) on 16 vCPUs (AMD EPYC).", "Our DFT code, r²SCAN single point with band energies, 4 runs (40 atoms): from 12 s (36 k-points, bands at 30 k-points) to 23 s (60 k-points, bands at 4 k-points) on 16 vCPUs (AMD EPYC), summing to 77 s.", "Our DFT code, HSE06 single point with band energies (40 atoms, 36 k-points, bands at 3 k-points): 2.5 min on 32 vCPUs (Intel Xeon).", "Our DFT code, r²SCAN DFPT Γ-point phonons, permittivity and Born charges with their ground state (40 atoms, 48 k-points, further k-points of its own for the field's response): 4.3 min on 16 vCPUs (Intel Xeon).", "pydefect, finite-size charge corrections, 27 runs: 2 to 5 s each on 4 vCPUs, summing to 74 s.", "Its runs, timed or not, include those on the perfect crystal, and the semilocal search for the defect's structures."]}}